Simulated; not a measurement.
{"formula": "K2AcPu3O12", "space_group": "C2/m", "property": "magnetic ground state among collinear orders", "method": {"name": "r²SCAN+U (U = 1 eV on Pu)", "program": "dft", "known_error": "Our tests don't give its error for the magnetic order of a compound of Np or Pu, and it can choose the wrong order, or give one to a crystal that really has none."}, "notes": ["The moments are spins alone, and a site's is that within a sphere whose radius is about 0.4 of its atom's shortest bond.", "A label such as Pu2 counts that element's sites, in the structure's order.", "The values with spin–orbit coupling rest on a further run, with no atom moved and the spins started along c. All the others leave it out. A small change in an actinide's spin doesn't show that the coupling matters little.", "The moments on plutonium are the spins alone, without the orbital moment, which opposes the spin and is usually as large or larger. The real moments on plutonium, and their order, may be quite different, or they may vanish.", "With spin–orbit coupling a gap in r²SCAN+U is usually too narrow, so it needn't be nearer the real one than the gap without.", "With a U, an order of the f orbitals can distort a crystal far more than it really does."], "caution": "Some of these results are doubtful; see the notes after them.", "structure": {"cell": {"a": 12.001, "b": 8.027, "c": 7.117, "beta": 116.04}, "sites": [["K", "4i", 0.3843, 0, 0.6035], ["Ac", "2a", 0, 0, 0], ["Pu", "2c", 0, 0, 0.5], ["Pu", "4e", 0.25, 0.25, 0], ["O", "4i", 0.1384, 0, 0.4523], ["O", "4i", 0.2452, 0, 0.1115], ["O", "8j", 0.0676, 0.1774, 0.7379], ["O", "8j", 0.1503, 0.2966, 0.126]], "relaxed_in": "r²SCAN+U (U = 1 eV on Pu)", "starting_structure": "a calculated one from the Alexandria database"}, "values": {"magnetic_order": "ferrimagnetic", "kind_of_order_is_decided_in_this_method": false, "net_moment_μB_per_formula_unit": 3.0, "magnetisation_T": 0.11, "site_moments_μB": {"Pu2": 1.76, "Pu1": -1.08, "O3": 0.05, "O2": -0.05, "O4": -0.1, "O1": 0.05}, "with_spin_orbit": {"sizes_of_spin_moments_μB": {"Pu": {"from": 0.98, "to": 1.62}}, "net_spin_moment_μB_per_formula_unit": 2.81}, "without_it_on_the_same_k_points": {"sizes_of_spin_moments_μB": {"Pu": {"from": 1.08, "to": 1.76}}, "net_spin_moment_μB_per_formula_unit": 3.0}, "list_of_orders": [{"order": "spins opposed in none of the Pu2–Pu2 pairs at 4.01 Å, all of the Pu1–Pu2 pairs at 4.03 Å, none at 5.93 Å and all of the Pu2–Pu2 pairs at 6.00 Å", "energy_meV_per_magnetic_atom": -1.4}, {"order": "the ground state's order (spins opposed in none of the Pu2–Pu2 pairs at 4.01 Å, all of the Pu1–Pu2 pairs at 4.03 Å, all at 5.93 Å and none of the Pu2–Pu2 pairs at 6.00 Å)", "energy_meV_per_magnetic_atom": -1.3}, {"order": "spins opposed in all of the Pu2–Pu2 pairs at 4.01 Å, half of the Pu1–Pu2 pairs at 4.03 Å, half at 5.93 Å and all of the Pu2–Pu2 pairs at 6.00 Å", "energy_meV_per_magnetic_atom": -1.1}, {"order": "parallel spins", "energy_meV_per_magnetic_atom": 0}]}, "ground_state": {"method": "r²SCAN+U", "program": "dft", "energy_above_hull_meV_per_atom": 71}, "notes_on_the_results": {"notes": ["By their coarse meshes of k-points, the list's energies can be several meV off.", "The crystal's relaxation began in space group R-3m with 18 atoms in the primitive cell, and didn't keep that symmetry.", "The magnetic order is undecided, since the lowest states are too close to rank with confidence. One of them has opposed spins and no net moment, and the values are for another. Spins are parallel out to 4.01 Å, and opposed in all of the Pu1–Pu2 pairs at 4.04 Å.", "This is the lowest state found from 11 collinear starts. The list's distances and energies, per Pu, are from rougher runs with fewer k-points, on the structure relaxed from parallel spins. With the two compared states relaxed and with the full k-points, this state lies 1.7 meV per Pu below parallel spins. The gap depends on the order: in r²SCAN+U and on the same k-points, another state, with opposed spins and no net moment, has a gap that is 0.12 eV wider. In the rougher runs, an opposed order at −0.7 meV per Pu has a gap in r²SCAN+U that is 0.49 eV wider than parallel spins'. The list leaves out further states, from −0.7 up.", "The electrons with a U may settle in several states, and this is the lowest that a search found in this cell. The orbitals with a U have less symmetry than the starting structure, and the atoms were free to follow. A run that starts from free atoms' orbitals, with high parallel spins, ends instead in a metal. That lies 6 meV per atom above the lowest state that a search of the orbitals finds, with both on a starting guess that a learned potential had relaxed and DFT hadn't."]}}